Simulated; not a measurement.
{"material": "amorphous SiO₂/largely crystalline HfO₂ with an oxide layer of 50% Al and 50% Ga", "family": "dipole layers between amorphous silica and largely crystalline hafnia", "design": {"dopant": "Ga", "codopant": "Al", "share": 50}, "added_cations_1e14_per_cm2": {"Al": 3.63, "Ga": 3.63}, "method": "Learned potentials made this structure. NEP89 quenched the two films, and PET-MAD relaxed them, and then, with every mass set to 25 u, melted the middle of the stack at 5000 K, held it at 3200 K for 4.5 ps, cooled it to 1400 K in 9 ps and then to 100 K, and relaxed it. r²SCAN at 500 eV (PAW, Γ point, dipole correction) then relaxed it for up to 12 steps, towards 0.12 eV/Å. Atoms tagged 0 stayed where the potentials put them, and those tagged 2 moved as one body. The undoped stacks' and crystalline oxides' values were calculated beforehand in the DFT code, with the same PAW files. A threshold shift is the vacuum step of a blank, which is the same stack with a layer of HfO₂, less this stack's.", "check_against_measurements": "This method missed its check: for six elements, differences between mean shifts were 0.32 V off, where 0.25 was allowed and predicting no change gives 0.44. That supports a large change's direction, and not its size. The other quantities are unchecked. Measured with Al alone, in other stacks: +40 mV for each 10¹⁴/cm² (Suarez-Segovia et al., IEEE Electron Device Letters), and +0.12 V for 0.56 nm of its oxide (Zheng et al., IEEE Transactions on Electron Devices, 2022). No measured shift was compared for Ga.", "limits": "There is no silicon channel, gate metal or fixed charge, and the layer was put at the interface by hand. The potentials have no explicit long-range electrostatics. PET-MAD's energies favour large dipoles more than r²SCAN's do, so it probably exaggerates differences between layers. The slab's free faces can set its gap. The melt's height is fixed by an assumed volume for each oxide, which the added thickness mostly repeats.", "note": "This is one small glass. Its step scatters from glass to glass by 0.6 to 1.2 V, depending on the layer, so only the mean of many is a prediction. A state's shares are as the DFT code divides it among the atoms, and another division would give other shares.", "zero_of_the_shifts": "The blank only adds HfO₂ to HfO₂, which should shift nothing, yet its vacuum step lies 0.26 ± 0.05 V from that of the stack with no layer, for an unknown cause. So the zero of these shifts is unsure by about that much, and those from the blank were mostly more negative than the measured ones.", "threshold_shift_of_all_cells_V": {"mean": 0.173, "standard_error": 0.076, "cells": 128, "mean_from_the_stack_with_no_layer": 0.437}, "r2SCAN": {"vacuum_step_hafnia_less_silica_eV": -1.362, "slab_gap_eV": 4.535, "highest_filled_state_shares": {"O": 0.95, "Si": 0.0, "Hf": 0.04, "Ga": 0.0, "Al": 0.0}, "lowest_empty_state_shares": {"O": 0.42, "Si": 0.0, "Hf": 0.55, "Ga": 0.02, "Al": 0.0}, "threshold_shift_V": -0.209, "largest_force_left_eV_per_angstrom": 0.495, "dopants": {"Al": {"effective_coordination_number": 4.19, "oxygen_bond_angstrom": 1.787, "share_of_its_oxygens_on_Si": 0.18, "share_of_its_oxygens_on_Hf": 0.76}, "Ga": {"effective_coordination_number": 4.01, "oxygen_bond_angstrom": 1.856, "share_of_its_oxygens_on_Si": 0.21, "share_of_its_oxygens_on_Hf": 0.64}}, "Si_O_Si_bridges": 44, "oxygens_on_one_Si": 8, "O_O_bonds": 0}, "structure_from_the_learned_potentials": {"cell_angstrom": [10.5, 10.5, 29.0], "elements": "O Si Si O O Si Si O O Si O O O O O O Si Si O O O O O Si O O O O O Si O O Si Si Si O O O O O Si O Si O O Si O Si O O O O O O Si Si Si O Si O Si O O O O O Si Si Si O O O O O O O Hf O O Hf Hf O Hf O Hf O O Hf O O O Hf O O Hf O Hf O O Hf O O O O Hf O O O Hf Hf O O O Hf O Hf O Hf O O O Hf O Hf O Hf O O O Hf O O Hf O O Hf O Hf O O O Hf O O O Ga Al Al Al Ga O O Ga O O O O O O O Al Ga O O", "tags": "01110110100100100000110011110000010110001101001101000110001101001101100012212112121121211212222111121122221221122221211121122112121112212211212211111111111111111111", "positions_angstrom": [[3.617, 1.126, 7.607], [0.047, 2.321, 11.778], [6.383, 9.224, 13.759], [8.18, 0.292, 10.571], [2.63, 7.328, 5.78], [6.759, 4.822, 11.21], [2.793, 1.221, 11.724], [6.095, 4.151, 6.017], [6.433, 4.892, 12.817], [1.507, 3.139, 6.403], [9.418, 0.23, 6.234], [1.75, 8.322, 10.081], [2.141, 4.634, 6.164], [0.182, 6.115, 6.226], [6.24, 3.407, 10.489], [10.441, 2.784, 6.071], [6.279, 2.517, 6.207], [1.749, 6.162, 6.556], [7.219, 9.412, 7.086], [8.988, 1.961, 8.157], [3.294, 10.231, 11.823], [7.798, 2.477, 15.568], [2.459, 2.173, 5.506], [8.832, 9.543, 7.187], [2.223, 1.853, 15.231], [4.608, 8.227, 11.289], [8.263, 7.92, 10.605], [10.149, 9.306, 11.66], [9.32, 8.074, 6.79], [2.61, 7.685, 8.876], [4.846, 8.746, 6.547], [6.202, 2.205, 7.806], [6.778, 5.261, 7.008], [8.516, 9.372, 11.327], [9.443, 6.507, 7.162], [10.234, 1.822, 10.26], [4.796, 9.346, 13.565], [1.699, 2.822, 7.998], [9.465, 6.393, 8.794], [7.808, 2.2, 5.756], [0.868, 8.2, 11.443], [5.921, 6.103, 10.686], [3.26, 8.761, 6.323], [0.018, 6.783, 11.273], [5.09, 1.649, 5.491], [9.194, 1.832, 6.532], [2.913, 1.728, 10.163], [3.654, 8.741, 12.496], [9.324, 9.931, 8.685], [8.323, 5.241, 10.916], [3.969, 6.852, 9.189], [2.619, 8.9, 7.801], [6.53, 4.688, 8.507], [9.218, 2.124, 12.682], [3.297, 2.65, 14.327], [3.077, 2.262, 8.634], [6.088, 8.315, 7.453], [6.265, 6.781, 6.963], [9.147, 6.554, 10.385], [1.256, 1.338, 12.241], [3.602, 1.123, 5.976], [3.602, 2.147, 12.816], [8.343, 5.433, 6.663], [1.749, 6.509, 8.164], [7.45, 9.422, 12.558], [9.964, 0.923, 15.288], [5.746, 3.326, 8.884], [9.186, 0.917, 9.422], [5.187, 7.378, 10.099], [5.972, 8.356, 9.086], [3.092, 10.142, 5.473], [4.138, 3.494, 8.734], [1.426, 1.1, 17.657], [0.265, 7.861, 21.503], [0.314, 9.612, 23.458], [6.601, 9.545, 19.905], [1.68, 9.611, 21.983], [1.206, 7.955, 17.932], [6.703, 7.614, 14.238], [6.929, 2.604, 22.002], [8.188, 0.292, 16.251], [5.517, 0.859, 21.513], [6.208, 3.853, 15.679], [4.231, 2.269, 19.032], [9.52, 4.355, 23.094], [1.547, 9.679, 19.868], [8.372, 9.608, 23.523], [10.424, 4.555, 19.375], [4.033, 6.947, 13.391], [8.04, 4.354, 21.715], [2.618, 6.533, 16.438], [6.928, 6.105, 22.001], [3.115, 9.609, 23.518], [8.374, 6.108, 23.523], [1.679, 2.61, 21.98], [6.518, 7.676, 17.509], [5.6, 7.878, 19.246], [1.246, 6.342, 14.263], [4.658, 2.733, 15.197], [6.932, 9.606, 21.997], [8.911, 8.965, 16.306], [9.506, 9.623, 19.462], [5.558, 2.604, 23.474], [5.513, 4.354, 21.515], [1.678, 6.111, 21.983], [2.795, 7.861, 21.699], [9.286, 1.13, 17.783], [8.043, 7.856, 21.71], [9.519, 7.857, 23.093], [5.37, 4.224, 19.381], [9.34, 6.23, 19.406], [5.514, 7.85, 21.515], [8.373, 2.604, 23.527], [9.521, 0.858, 23.092], [5.559, 6.102, 23.474], [10.38, 7.887, 19.502], [0.263, 4.359, 21.502], [5.566, 0.718, 19.294], [7.695, 5.337, 15.587], [1.446, 6.093, 19.824], [0.316, 2.61, 23.459], [2.498, 2.818, 18.168], [6.693, 2.601, 19.874], [4.262, 4.358, 23.096], [5.558, 9.606, 23.464], [0.963, 7.619, 15.871], [2.658, 4.192, 14.183], [2.797, 0.858, 21.697], [1.322, 4.491, 17.851], [4.262, 7.857, 23.096], [3.706, 4.66, 18.417], [6.249, 6.018, 19.79], [0.06, 0.826, 19.339], [2.793, 4.363, 21.699], [0.315, 6.108, 23.46], [8.048, 2.621, 18.288], [0.268, 0.864, 21.501], [4.263, 0.857, 23.094], [4.319, 9.784, 18.65], [1.51, 2.622, 19.823], [8.046, 0.857, 21.707], [7.738, 7.384, 16.062], [3.116, 2.609, 23.51], [3.116, 6.111, 23.515], [9.452, 2.678, 19.741], [0.903, 4.683, 13.547], [2.515, 6.003, 18.246], [9.341, 4.901, 16.095], [1.138, 0.648, 15.881], [3.21, 5.934, 14.758], [2.03, 8.27, 12.583], [6.804, 10.143, 14.993], [9.294, 2.411, 14.429], [6.769, 0.98, 17.712], [5.068, 5.445, 15.154], [6.372, 3.87, 17.646], [3.666, 7.318, 18.879], [10.155, 4.018, 14.809], [0.578, 3.858, 11.983], [1.464, 9.466, 15.607], [5.642, 6.236, 13.662], [2.714, 8.919, 18.687], [9.738, 6.597, 16.291], [9.21, 4.132, 17.646]]}, "structure_after_r2SCAN": {"cell_angstrom": [10.5, 10.5, 29.0], "elements": "O Si Si O O Si Si O O Si O O O O O O Si Si O O O O O Si O O O O O Si O O Si Si Si O O O O O Si O Si O O Si O Si O O O O O O Si Si Si O Si O Si O O O O O Si Si Si O O O O O O O Hf O O Hf Hf O Hf O Hf O O Hf O O O Hf O O Hf O Hf O O Hf O O O O Hf O O O Hf Hf O O O Hf O Hf O Hf O O O Hf O Hf O Hf O O O Hf O O Hf O O Hf O Hf O O O Hf O O O Ga Al Al Al Ga O O Ga O O O O O O O Al Ga O O", "tags": "01110110100100100000110011110000010110001101001101000110001101001101100012212112121121211212222111121122221221122221211121122112121112212211212211111111111111111111", "positions_angstrom": [[3.617, 1.126, 7.607], [0.156, 2.277, 11.655], [6.435, 8.935, 13.696], [8.25, 0.301, 10.594], [2.63, 7.328, 5.78], [6.8, 4.738, 11.169], [2.842, 1.153, 11.686], [6.095, 4.151, 6.017], [6.459, 4.642, 12.762], [1.507, 3.139, 6.403], [9.418, 0.23, 6.234], [1.739, 8.32, 10.07], [2.141, 4.634, 6.164], [0.182, 6.115, 6.226], [6.284, 3.338, 10.448], [10.441, 2.784, 6.071], [6.279, 2.517, 6.207], [1.749, 6.162, 6.556], [7.219, 9.412, 7.086], [8.988, 1.961, 8.157], [3.359, 10.174, 11.82], [7.926, 2.141, 15.308], [2.459, 2.173, 5.506], [8.832, 9.543, 7.187], [2.436, 1.804, 15.301], [4.689, 8.204, 11.287], [8.278, 7.925, 10.645], [10.187, 9.27, 11.714], [9.32, 8.074, 6.79], [2.61, 7.685, 8.876], [4.846, 8.746, 6.547], [6.202, 2.205, 7.806], [6.778, 5.261, 7.008], [8.565, 9.382, 11.359], [9.443, 6.507, 7.162], [10.386, 1.724, 10.155], [4.854, 9.202, 13.589], [1.699, 2.822, 7.998], [9.465, 6.393, 8.794], [7.808, 2.2, 5.756], [0.896, 8.162, 11.448], [5.919, 6.048, 10.73], [3.26, 8.761, 6.323], [0.034, 6.758, 11.26], [5.09, 1.649, 5.491], [9.194, 1.832, 6.532], [2.935, 1.675, 10.14], [3.701, 8.684, 12.476], [9.324, 9.931, 8.685], [8.342, 5.23, 10.897], [3.969, 6.852, 9.189], [2.619, 8.9, 7.801], [6.53, 4.688, 8.507], [9.294, 2.126, 12.505], [3.423, 2.584, 14.254], [3.077, 2.262, 8.634], [6.088, 8.315, 7.453], [6.265, 6.781, 6.963], [9.158, 6.554, 10.381], [1.312, 1.278, 12.226], [3.602, 1.123, 5.976], [3.671, 2.066, 12.75], [8.343, 5.433, 6.663], [1.749, 6.509, 8.164], [7.517, 9.495, 12.617], [10.209, 0.766, 14.995], [5.746, 3.326, 8.884], [9.222, 0.904, 9.402], [5.213, 7.336, 10.088], [5.972, 8.356, 9.086], [3.092, 10.142, 5.473], [4.138, 3.494, 8.734], [1.548, 0.725, 17.422], [0.39, 7.507, 21.19], [0.439, 9.258, 23.145], [6.714, 9.207, 19.599], [1.805, 9.256, 21.67], [1.269, 7.863, 17.642], [6.81, 7.31, 13.843], [7.054, 2.249, 21.688], [8.456, 0.037, 15.914], [5.642, 0.504, 21.2], [6.418, 3.717, 15.383], [4.38, 1.934, 18.667], [9.646, 4.0, 22.78], [1.729, 9.382, 19.597], [8.498, 9.254, 23.21], [10.577, 4.145, 19.075], [4.052, 6.781, 13.273], [8.165, 3.999, 21.402], [2.586, 6.33, 16.256], [7.054, 5.75, 21.688], [3.24, 9.254, 23.204], [8.5, 5.754, 23.21], [1.805, 2.255, 21.667], [6.85, 7.394, 17.293], [5.742, 7.538, 18.941], [1.198, 6.263, 14.077], [4.835, 2.618, 15.013], [7.057, 9.251, 21.684], [9.387, 8.73, 15.723], [9.648, 9.233, 19.193], [5.684, 2.25, 23.16], [5.638, 3.999, 21.202], [1.804, 5.756, 21.67], [2.92, 7.507, 21.386], [9.415, 0.711, 17.491], [8.168, 7.501, 21.396], [9.644, 7.502, 22.78], [5.503, 3.875, 19.057], [9.471, 5.796, 19.217], [5.64, 7.495, 21.201], [8.498, 2.249, 23.213], [9.646, 0.503, 22.779], [5.684, 5.748, 23.161], [10.485, 7.474, 19.192], [0.388, 4.005, 21.188], [5.707, 0.373, 18.947], [7.887, 5.19, 15.302], [1.575, 5.784, 19.477], [0.441, 2.256, 23.146], [2.641, 2.478, 17.801], [6.824, 2.254, 19.558], [4.387, 4.004, 22.782], [5.683, 9.252, 23.151], [0.927, 7.582, 15.63], [2.738, 4.089, 14.079], [2.922, 0.504, 21.384], [1.459, 4.141, 17.536], [4.387, 7.503, 22.782], [3.846, 4.327, 18.1], [6.357, 5.675, 19.482], [0.208, 0.424, 19.06], [2.918, 4.008, 21.386], [0.44, 5.754, 23.146], [8.178, 2.264, 17.988], [0.393, 0.509, 21.188], [4.388, 0.502, 22.78], [4.465, 9.451, 18.293], [1.662, 2.308, 19.501], [8.171, 0.502, 21.393], [7.926, 7.27, 15.734], [3.241, 2.255, 23.197], [3.241, 5.757, 23.201], [9.588, 2.281, 19.432], [0.993, 4.6, 13.396], [2.654, 5.653, 17.956], [9.491, 4.756, 15.954], [1.347, 0.432, 15.64], [3.284, 5.814, 14.665], [2.088, 8.213, 12.552], [6.95, 9.357, 15.185], [9.474, 2.286, 14.262], [6.935, 0.644, 17.394], [5.168, 5.302, 15.045], [6.561, 3.589, 17.345], [3.799, 6.998, 18.56], [10.315, 3.872, 14.674], [0.72, 3.797, 11.814], [1.768, 9.305, 15.274], [5.64, 6.029, 13.487], [2.85, 8.612, 18.366], [9.814, 6.419, 16.324], [9.343, 3.778, 17.365]]}, "run_times": ["melt and quench of 2 cells with the learned potential PET-MAD, 64 runs (164 atoms): 2,013 to 5,082 s each on 4 vCPUs (AMD EPYC, Intel Xeon).", "r²SCAN relaxation, 128 runs (164 atoms): 107 to 628 s each on 16 vCPUs (AMD EPYC, Intel Xeon).", "HSE06 single point, 4 runs (164 atoms): 346 to 918 s each on 16 vCPUs (AMD EPYC, Intel Xeon)."]}